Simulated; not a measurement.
{"formula": "Au2CuIn", "space_group": "I-4m2", "property": "Mössbauer parameters", "of": {"nucleus": "197Au"}, "method": {"name": "r²SCAN", "program": "dft", "known_error": "Those of linear gold(I) were 11 to 38% too small, and those of square-planar gold(III) up to 1.9 mm/s off, most of all where the measured one is near zero."}, "notes": ["Spin–orbit coupling is left out, which can move the gradients at and beside Au and In. In our tests it moved some heavy elements' by next to nothing, and Bi's in Bi₂Se₃ by over half."], "values": {"sites": {"Au1": {"isomer_shift_mm_per_s": null, "quadrupole_splitting_mm_per_s": -0.17, "Vzz_1e21_V_per_m2": -1.57, "asymmetry": 0, "Vzz_axis": "along c"}, "Au2": {"isomer_shift_mm_per_s": null, "quadrupole_splitting_mm_per_s": -1.26, "Vzz_1e21_V_per_m2": -11.9, "asymmetry": 0, "Vzz_axis": "along c"}}}, "structure": {"cell": {"a": 4.018, "c": 8.387}, "sites": [["Au", "2a", 0, 0, 0], ["Au", "2c", 0, 0.5, 0.25], ["Cu", "2b", 0, 0, 0.5], ["In", "2d", 0, 0.5, 0.75]], "relaxed_in": "r²SCAN", "starting_structure": "a calculated one from the Alexandria database"}, "ground_state": {"method": "r²SCAN", "program": "dft", "energy_above_hull_meV_per_atom": 60, "magnetic_order": "none"}, "notes_on_the_results": {"notes": ["The parameters are for atoms at rest. Velocities are for the γ ray of 77.3 keV. The splitting has the sign of eQVzz, for the ground level's tabulated quadrupole moment Q of +547 mb (Stone, IAEA, INDC(NDS)-0833, 2021). A site's number counts its element's sites in the structure's order.", "At Au1 the isomer shift comes out as +1.08 mm/s.", "At Au2 the isomer shift comes out as +1.29 mm/s.", "By Löwdin's projections in the DFT code, Au1's d orbitals hold 9.70 electrons, and dxy + dx²−y² − (dxz + dyz)/2 − dz² is +0.03, with z along the axis of Vzz; Au2's d orbitals hold 9.70 electrons, and dxy + dx²−y² − (dxz + dyz)/2 − dz² is −0.05, with z along the axis of Vzz. These counts move charge from anions to cations, so they compare only between sites with like neighbours, and to about 0.03 electron. A positive imbalance makes Vzz more positive, but uneven p orbitals, which aren't counted, often outweigh it.", "The isomer shift is against a source in Pt, from the density at the nucleus by a straight line that is fitted to the measured shifts of 12 sites. It misses those by nearly a fifth of their range, so the shift isn't given as a value."]}, "run_times": {"this_property": ["r²SCAN single point with electric field gradients (4 atoms, 16,000 k-points): 72 s on 4 vCPUs (Intel Xeon).", "r²SCAN single point with electric field gradients on a coarser k-mesh as a check (4 atoms, 6,400 k-points): 76 s on 4 vCPUs (Intel Xeon).", "r²SCAN single point (4 atoms, 3,200 k-points): 44 s on 4 vCPUs (Intel Xeon).", "Together these used 13 vCPU-minutes."]}}